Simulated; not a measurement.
{"formula": "BaPt2O4", "space_group": "I4_1/a", "property": "Bader charges", "method": {"name": "r²SCAN, with Bader's analysis of the density", "program": "our DFT code", "known_error": "In our tests on over 100 crystals, our DFT code's and VASP's mean charges of an element differed by 0.01 e in the median, and by about 0.3 e at most, in perchlorates, where our DFT code's match a calculation with all the electrons."}, "notes": ["A Bader charge is not an oxidation state: in a salt it's usually smaller, and in an alloy it also counts how the atoms share the space.", "Our own script averages the atoms' charges, and gives any maximum of the density on a bond between two like atoms of a non-metal or metalloid to those atoms.", "Electrons between the atoms, as in an electride, count as an atom's unless the density has a maximum there.", "The values leave out spin–orbit coupling."], "caution": "The crystal's structure or ground state is in some doubt; see the notes after the results.", "values": {"mean_charges_e": {"Ba": 1.64, "Pt": 1.17, "O": -0.99}, "mean_basin_volumes_Å3": {"Ba": 22.9, "Pt": 16.5, "O": 11.9}}, "structure": {"origin_choice": 2, "cell": {"a": 6.309, "c": 10.385}, "sites": [["Ba", "4a", 0, 0.25, 0.125], ["Pt", "8d", 0, 0, 0.5], ["O", "16f", 0.1549, 0.0111, 0.3355]], "relaxed_in": "r²SCAN", "starting_structure": "a calculated one from the Alexandria database"}, "ground_state": {"method": "r²SCAN", "program": "our DFT code", "energy_above_hull_meV_per_atom": 37, "magnetic_order": "none"}, "notes_on_the_results": {"notes": ["The remaining notes are on the crystal's structure and ground state.", "The crystal lies 37 meV per atom above another structure of this formula, one from our own calculations in space group P-1."]}, "run_times": {"this_property": ["Our DFT code, r²SCAN single point with Bader charges (14 atoms, 432 k-points): 9 s on 16 vCPUs (AMD EPYC)."]}}